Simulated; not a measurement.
{"material": "HfO2, as a (101) film at -3% biaxial strain", "wanted": "its permittivity, stiffness and piezoelectric constants", "series": ["HfO2, in a cell of 32 formula units, as a film at -3% strain: the film's plane changes", "Fluorite oxides, in a cell of 32 formula units, as a (101) film at -3% strain: the host changes", "HfO2, in a cell of 32 formula units, as a (101) film: the strain changes"], "method": "Plane-wave PAW DFT in our DFT code, at 0 K, in a neutral periodic cell of 32 formula units, Hf32O64, with a smooth cutoff centred at 570 eV (510 in HSE06). Structures were searched with the learned potential PET-MAD, and relaxed on the forces of r²SCAN+rVV10. The film is a bulk cell with no surfaces, whose plane is held at this strain from the same composition's stress-free polar phase (positive is tensile). It can stretch and shear out of that plane. The other phases are clamped to that plane, each in the lowest of the orientations that fit it best. One that wasn't found may last in an orientation that fits less well. Values in r²SCAN, PBEsol and LDA are each relaxed again in that functional, on its own lattice. Gaps are between the last filled and the first empty level on four k-points that include Γ, after a search for lower electronic states, and HSE06's are on the r²SCAN+rVV10 structures. Optical permittivities and Born charges are by perturbation theory, on k-points that our DFT code refines. The ions' harmonic response, the stiffness and the Berry phases are by finite differences on the k-point (¼, ¼, ¼).", "definitions": "Permittivities are relative and at fixed strain, stiffnesses are at fixed field, and piezoelectric constants are the proper ones. All are those of one domain, with no part from moving walls, hopping defects or a change of phase. Axes 1, 2 and 3 are x, y and z, which lie along or near each cell's a, b and c. In the polar phase a is the long axis, and c points along the polarisation as counted from the fluorite structure. The tetragonal phase has a cell like the fluorite's, and its fourfold axis is that of its largest shift, which is usually a. d33f is along the normal of the film, with the plane across it clamped. A mean is a third of the trace. Stiffnesses are the slopes of the stress in the strained state, and C13 is that of σ3. The effective polar frequency is that at which one vibration with all the Born charges' strength would give the ions' part of the permittivity. The shifts are means along axis 3, for a field or a strain along it, and linearity is tested only there. Coordinations are Hoppe's effective ones.", "known_errors": ["Mean errors of r²SCAN+rVV10 against measurements at room temperature, with marks that were set beforehand: monoclinic and polar fluorites' static permittivity, 17% on 4 values (mark 25%); bulk yttria-stabilised zirconia's static permittivity, 21% on 4 values (mark 20%) and 44% on 1 change with doping, which misses; doped tetragonal and cubic films' static permittivity, 41% on 6 values (mark 25%), which misses; yttria-stabilised zirconia's optical permittivity, 9% on 1 value (mark 10%).", "For HfO2 and its alloys alone, the sizes were off by these amounts: static permittivity −31 to +145% (8 values).", "For ZrO2 and its alloys alone, the sizes were off by these amounts: static permittivity −11 to +27% (6 values); optical permittivity +9% (1 value).", "Laboratories differ by up to about half on these permittivities. Stiffnesses, piezoelectric constants, strained films and uncompensated vacancies weren't checked against measurements.", "Against denser k-meshes, in one or two doped cells, the semilocal permittivities, stiffnesses and e33 moved by 0.2% at most, and the shears' e by under 2%, but the one k-point splits tetragonal HfO2's two equal principal values by up to 6%.", "In 16 polar cells VASP, along our DFT code's patterns of shifts, differed on average by 2.9% in the ions' part of ε33, 3.7% in e33 and 0.6% in C33.", "In 3 doped hafnias, the standard deviation between two or three quasi-random arrangements was 0 to 2% in the monoclinic phase's mean static permittivity, 1 to 5% in the polar one's, 18 to 39% in the tetragonal one's and 7 to 43% in e33.", "In 5 doped zirconias, the standard deviation between two or three quasi-random arrangements was 0 to 1% in the monoclinic phase's mean static permittivity, 1 to 10% in the polar one's, 2 to 7% in the tetragonal one's and 3 to 32% in e33."], "phases": {"polar orthorhombic (Pca2₁)": {"mean_static_permittivity": {"r²SCAN+rVV10": 19.9, "r²SCAN": 20.5, "PBEsol": 21.1, "LDA": 20.0}, "static_permittivity_normal_to_the_film": {"r²SCAN+rVV10": 21.5, "r²SCAN": 22.3, "PBEsol": 22.6, "LDA": 21.1}, "static_permittivity_11_22_33": {"r²SCAN+rVV10": [18.2, 19.8, 21.6], "r²SCAN": [18.6, 20.4, 22.4], "PBEsol": [19.3, 21.4, 22.5], "LDA": [18.4, 20.6, 21.0]}, "mean_optical_permittivity": {"r²SCAN+rVV10": 4.76, "r²SCAN": 4.73, "PBEsol": 5.16, "LDA": 5.19}, "e33_C_per_m2": {"r²SCAN+rVV10": -1.86, "r²SCAN": -1.73, "PBEsol": -1.79, "LDA": -1.96}, "e31_C_per_m2": {"r²SCAN+rVV10": -1.46, "r²SCAN": -1.77, "PBEsol": -1.47, "LDA": -1.19}, "e32_C_per_m2": {"r²SCAN+rVV10": -2.0, "r²SCAN": -2.01, "PBEsol": -1.95, "LDA": -1.9}, "e15_C_per_m2": {"r²SCAN+rVV10": -0.24, "r²SCAN": -0.31, "PBEsol": -0.23, "LDA": -0.16}, "e24_C_per_m2": {"r²SCAN+rVV10": 0.64, "r²SCAN": 0.64, "PBEsol": 0.67, "LDA": 0.69}, "d33f_pm_per_V": {"r²SCAN+rVV10": -6.09, "r²SCAN": -7.41, "PBEsol": -6.35, "LDA": -5.16}, "C11_C22_C33_GPa": {"r²SCAN+rVV10": [468, 406, 411], "r²SCAN": [443, 408, 417], "PBEsol": [444, 387, 394], "LDA": [485, 404, 403]}, "C23_C13_C12_GPa": {"r²SCAN+rVV10": [146, 145, 206], "r²SCAN": [145, 134, 193], "PBEsol": [142, 142, 198], "LDA": [150, 162, 221]}, "C44_C55_C66_GPa": {"r²SCAN+rVV10": [107, 110, 159], "r²SCAN": [105, 102, 154], "PBEsol": [99, 102, 150], "LDA": [104, 113, 161]}, "gap_eV": {"r²SCAN+rVV10": 4.97, "r²SCAN": 4.98, "PBEsol": 4.34, "LDA": 4.31, "HSE06": 6.13}, "lattice_constants_A": {"r²SCAN+rVV10": [5.231, 4.868, 5.034], "r²SCAN": [5.246, 4.879, 5.055], "PBEsol": [5.23, 4.867, 5.035], "LDA": [5.185, 4.828, 4.986]}, "what_explains_them_in_r²SCAN+rVV10": {"angles_deg": [90.0, 86.7, 90.0], "volume_per_cation_site_A3": 31.99, "density_g_per_cm3": 10.925, "by_element": {"Hf": {"coordination": 6.8, "bond_A": 2.109, "bader_charge_e": 2.72, "mean_born_charge_e": 5.2, "shift_against_O_pm_per_MV_per_cm": 0.67, "shift_against_O_pm_per_percent_of_strain": -1.22}, "O": {"coordination": 3.4, "bond_A": 2.108, "bader_charge_e": -1.36, "mean_born_charge_e": -2.6}}, "mean_stress_in_the_plane_GPa": -13.6, "anions'_mean_polar_shift_A": 0.305, "effective_polar_frequency_per_cm": 328, "ions'_part_of_the_permittivity_33": {"linear": 16.9, "between fields of ±1 MV/cm": 16.9}, "with_the_ions_clamped": {"e33_C_per_m2": 0.63, "C33_GPa": 478}, "ions'_part_of_e33_C_per_m2": {"linear": -2.5, "between strains of ±0.5%": -2.5}}}, "tetragonal (P4₂/nmc)": {"not_found": "It relaxed to a structure nearer to the monoclinic phase. It ended 0.19 Å rms from the pure monoclinic phase, with 0 atoms over 0.7 Å from its sites, and 40% of the way to the Pbcn phase."}, "monoclinic (P2₁/c)": {"orientation": "It has its long axis (when stress-free) at about 45° to the film's normal, its twofold axis in the film's plane and the normal within its acute angle.", "mean_static_permittivity": {"r²SCAN+rVV10": 23.7, "r²SCAN": 25.3, "PBEsol": 24.3, "LDA": 21.9}, "static_permittivity_normal_to_the_film": {"r²SCAN+rVV10": 19.2, "r²SCAN": 19.6, "PBEsol": 20.1, "LDA": 19.1}, "static_permittivity's_principal_values": {"r²SCAN+rVV10": [15.5, 20.3, 35.4], "r²SCAN": [15.8, 21.3, 39.0], "PBEsol": [16.4, 21.0, 35.5], "LDA": [15.8, 19.4, 30.6]}, "mean_optical_permittivity": {"r²SCAN+rVV10": 4.57, "r²SCAN": 4.54, "PBEsol": 4.95, "LDA": 4.98}, "gap_eV": {"r²SCAN+rVV10": 5.05, "r²SCAN": 5.06, "PBEsol": 4.42, "LDA": 4.39, "HSE06": 6.23}, "lattice_constants_A": {"r²SCAN+rVV10": [5.194, 4.868, 5.463], "r²SCAN": [5.206, 4.879, 5.482], "PBEsol": [5.196, 4.867, 5.463], "LDA": [5.156, 4.828, 5.412]}, "what_explains_them_in_r²SCAN+rVV10": {"angles_deg": [90.0, 82.8, 90.0], "volume_per_cation_site_A3": 34.25, "density_g_per_cm3": 10.204, "by_element": {"Hf": {"coordination": 6.3, "bond_A": 2.105, "bader_charge_e": 2.73, "mean_born_charge_e": 5.22, "shift_against_O_pm_per_MV_per_cm": 0.49}, "O": {"coordination": 3.2, "bond_A": 2.109, "bader_charge_e": -1.36, "mean_born_charge_e": -2.61}}, "mean_stress_in_the_plane_GPa": -3.8, "effective_polar_frequency_per_cm": 286, "ions'_part_of_the_permittivity_33": {"linear": 13.0, "between fields of ±1 MV/cm": 13.0}}}}, "changes": {"from": "HfO2, as a (101) film at 0% biaxial strain", "the polar phase's static permittivity normal to the film": {"r²SCAN+rVV10": 1.5, "r²SCAN": 1.7, "PBEsol": 1.5, "LDA": 1.2, "methods_agree_on_the_sign": "yes"}, "the polar phase's e33, in C/m²": {"r²SCAN+rVV10": -0.46, "r²SCAN": -0.46, "PBEsol": -0.45, "LDA": -0.49, "methods_agree_on_the_sign": "yes"}, "the polar phase's d33 with its plane clamped, in pm/V": {"r²SCAN+rVV10": -2.75, "r²SCAN": -3.68, "PBEsol": -2.95, "LDA": -2.24, "methods_agree_on_the_sign": "yes"}, "the monoclinic phase's static permittivity normal to the film, with its long axis (when stress-free) at about 45° to the film's normal, its twofold axis in the film's plane and the normal within its acute angle": {"r²SCAN+rVV10": -110.6, "r²SCAN": -11.1, "PBEsol": -68.0, "LDA": -29.7, "methods_agree_on_the_sign": "yes", "note": "In at least one method the other case's monoclinic cell is far from its pure phase."}}, "r²SCAN+rVV10_structure_of_the_polar_phase": {"cell_A": [[10.457, 0.0, 0.28], [0.0, 9.736, 0.0], [0.309, 0.0, 10.064]], "fractional_positions": {"Hf": "0.9827 0.9911 0.9996; 0.9827 0.9911 0.4996; 0.0173 0.7610 0.7505; 0.0173 0.7610 0.2505; 0.9827 0.4911 0.9996; 0.9827 0.4911 0.4996; 0.0173 0.2610 0.7505; 0.0173 0.2610 0.2505; 0.7674 0.9890 0.7505; 0.7674 0.9890 0.2505; 0.7326 0.7589 0.9996; 0.7326 0.7589 0.4996; 0.7674 0.4890 0.7505; 0.7674 0.4890 0.2505; 0.7326 0.2589 0.9996; 0.7326 0.2589 0.4996; 0.4827 0.9911 0.9996; 0.4827 0.9911 0.4996; 0.5173 0.7610 0.7505; 0.5173 0.7610 0.2505; 0.4827 0.4911 0.9996; 0.4827 0.4911 0.4996; 0.5173 0.2610 0.7505; 0.5173 0.2610 0.2505; 0.2674 0.9890 0.7505; 0.2674 0.9890 0.2505; 0.2326 0.7589 0.9996; 0.2326 0.7589 0.4996; 0.2674 0.4890 0.7505; 0.2674 0.4890 0.2505; 0.2326 0.2589 0.9996; 0.2326 0.2589 0.4996", "O": "0.8697 0.8529 0.8758; 0.8821 0.8503 0.6255; 0.8697 0.8529 0.3758; 0.8821 0.8503 0.1255; 0.9354 0.5850 0.8134; 0.8126 0.5868 0.5645; 0.9354 0.5850 0.3134; 0.8126 0.5868 0.0645; 0.8697 0.3529 0.8758; 0.8821 0.3503 0.6255; 0.8697 0.3529 0.3758; 0.8821 0.3503 0.1255; 0.9354 0.0850 0.8134; 0.8126 0.0868 0.5645; 0.9354 0.0850 0.3134; 0.8126 0.0868 0.0645; 0.6198 0.8971 0.8758; 0.6321 0.8997 0.6255; 0.6198 0.8971 0.3758; 0.6321 0.8997 0.1255; 0.6854 0.6650 0.8133; 0.5625 0.6633 0.5645; 0.6854 0.6650 0.3133; 0.5625 0.6633 0.0645; 0.6198 0.3971 0.8758; 0.6321 0.3997 0.6255; 0.6198 0.3971 0.3758; 0.6321 0.3997 0.1255; 0.6854 0.1650 0.8133; 0.5625 0.1633 0.5645; 0.6854 0.1650 0.3133; 0.5625 0.1633 0.0645; 0.3697 0.8529 0.8758; 0.3821 0.8503 0.6255; 0.3697 0.8529 0.3758; 0.3821 0.8503 0.1255; 0.4354 0.5850 0.8134; 0.3126 0.5868 0.5645; 0.4354 0.5850 0.3134; 0.3126 0.5868 0.0645; 0.3697 0.3529 0.8758; 0.3821 0.3503 0.6255; 0.3697 0.3529 0.3758; 0.3821 0.3503 0.1255; 0.4354 0.0850 0.8134; 0.3126 0.0868 0.5645; 0.4354 0.0850 0.3134; 0.3126 0.0868 0.0645; 0.1198 0.8971 0.8758; 0.1321 0.8997 0.6255; 0.1198 0.8971 0.3758; 0.1321 0.8997 0.1255; 0.1854 0.6650 0.8133; 0.0625 0.6633 0.5645; 0.1854 0.6650 0.3133; 0.0625 0.6633 0.0645; 0.1198 0.3971 0.8758; 0.1321 0.3997 0.6255; 0.1198 0.3971 0.3758; 0.1321 0.3997 0.1255; 0.1854 0.1650 0.8133; 0.0625 0.1633 0.5645; 0.1854 0.1650 0.3133; 0.0625 0.1633 0.0645"}}, "notes_on_the_results": {"doubts": ["In every method the monoclinic cell lies 31 to 34% of the way from the pure phase to the tetragonal phase, so its permittivity can be far from an undistorted one's."]}, "run_times": ["one phase's search with PET-MAD, and its r²SCAN+rVV10 relaxations in our DFT code, 3 runs (96 atoms): 83 to 106 s each on 4 vCPUs (AMD EPYC).", "one phase's r²SCAN+rVV10 relaxations in our DFT code as a clamped film, with starts and steps from PET-MAD, 3 runs (96 atoms): 245 to 318 s each on 8 vCPUs (Intel Xeon).", "r²SCAN+rVV10 relaxations and responses to fields and strains, for 2 phases, in our DFT code (96 atoms): 3,633 s on 16 vCPUs (Intel Xeon).", "the phases relaxed again in r²SCAN, in our DFT code, with steps from PET-MAD (96 atoms): 268 s on 8 vCPUs (Intel Xeon).", "r²SCAN relaxations and responses to fields and strains, for 2 phases, in our DFT code (96 atoms): 2,243 s on 16 vCPUs (Intel Xeon).", "the phases relaxed again in PBEsol, in our DFT code, with steps from PET-MAD (96 atoms): 183 s on 8 vCPUs (Intel Xeon).", "PBEsol relaxations and responses to fields and strains, for 2 phases, in our DFT code (96 atoms): 3,635 s on 16 vCPUs (Intel Xeon).", "the phases relaxed again in LDA, in our DFT code, with steps from PET-MAD (96 atoms): 326 s on 8 vCPUs (Intel Xeon).", "LDA relaxations and responses to fields and strains, for 2 phases, in our DFT code (96 atoms): 1,544 s on 16 vCPUs (Intel Xeon).", "HSE06 single points in our DFT code, with a search for lower electronic states (96 atoms): 1,284 s on 16 vCPUs (Intel Xeon)."]}